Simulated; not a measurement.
{"formula": "Mg2InSb2", "space_group": "P-3m1", "property": "electric field gradients and quadrupole couplings", "method": {"name": "r²SCAN+rVV10", "program": "dft", "known_error": "In our tests on 74 crystals, 83 quadrupole couplings of various elements lay typically 10% from the measured ones, and within 25% four times in five, though small ones can be far off."}, "notes": ["The gradients are for atoms at rest. Vzz is the tensor's principal value of largest size. A coupling is the size of eQVzz/h, for the isotope's tabulated quadrupole moment Q (Stone, IAEA, INDC(NDS)-0833, 2021).", "Spin–orbit coupling is left out, which can move the gradients at and beside In and Sb. In our tests it moved some heavy elements' by next to nothing, and Bi's in Bi₂Se₃ by over half."], "caution": "Some of these results are doubtful; see the notes after them.", "structure": {"cell": {"a": 4.615, "c": 7.484}, "sites": [["Mg", "2d", "1/3", "2/3", 0.3716], ["In", "1a", 0, 0, 0], ["Sb", "2d", "1/3", "2/3", 0.7623]], "relaxed_in": "r²SCAN+rVV10", "starting_structure": "a calculated one from the Alexandria database"}, "values": {"sites": {"Mg": {"Vzz_1e21_V_per_m2": 0.29, "asymmetry": 0.0, "isotope": "25Mg", "quadrupole_coupling_size_MHz": 1.4, "highest_NQR_line_MHz": 0.42}, "In": {"Vzz_1e21_V_per_m2": 1.3, "asymmetry": 0.0, "isotope": "115In", "quadrupole_coupling_size_MHz": 24.2, "highest_NQR_line_MHz": 4.03}, "Sb": {"Vzz_1e21_V_per_m2": 3.95, "asymmetry": 0.0, "Vzz_axis": "along c (towards a neighbouring Mg)", "isotope": "121Sb", "quadrupole_coupling_size_MHz": 51.8, "highest_NQR_line_MHz": 15.6}}}, "ground_state": {"method": "r²SCAN+rVV10", "program": "dft", "energy_above_hull_meV_per_atom": 94, "magnetic_order": "none"}, "notes_on_the_results": {"notes": ["By Löwdin's projections, Sb's p orbital along the axis of Vzz holds 1.43 electrons, and the two across it 1.46 each on average. These counts move charge from anions to cations, so they compare only between sites with like neighbours, and to about 0.03 electron. In our tests an imbalance of under 0.2 electron followed the gradient poorly.", "At Mg and In, a coarser mesh of k-points may change the gradient by up to a quarter, or by 0.04 × 10²¹ V/m² where it is small."]}, "run_times": {"this_property": ["r²SCAN+rVV10 single point with electric field gradients, 2 runs (5 atoms): 6 s (1,728 k-points) and 13 s (3,564 k-points) on 16 vCPUs.", "r²SCAN+rVV10 single point (5 atoms, 847 k-points): 29 s on 4 vCPUs (Intel Xeon).", "Together these used 7.0 vCPU-minutes."]}}